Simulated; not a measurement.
{"pair": "As–Pb", "atomic_numbers": [33, 82], "series": ["Short-range repulsion between As and another atom", "Short-range repulsion between Pb and another atom"], "about": "The energy of two neutral atoms as they're pushed together, over that of the separate atoms in the same method. It sets how an ion scatters and slows in plasma etching, sputtering and implantation. Each value is that of the lowest electronic state found with the nuclei at rest. A real collision can be too fast to stay in that state, and can eject electrons, and in a solid the neighbours change the last few eV.", "method": "All-electron calculations in PySCF, spin-unrestricted, with scalar relativity (spin-free X2C), Gaussian nuclei, density fitting and no spin–orbit coupling. The basis is Dyall's uncontracted all-electron triple-zeta one, to which we added even-tempered diffuse functions, and d and f functions in its gaps. It has no counterpoise correction. Of the functionals, r²SCAN is the main one, and only ωB97M-V has a term for dispersion.", "search": "At each distance r²SCAN searched the spins and the numbers of filled σ, π, δ and φ orbitals, in the like double-zeta basis, with real orbitals and the symmetry C2v. It moved one electron at a time, tried the neighbouring distances' configurations and orbitals, and tried opposite spins on the two atoms. The other methods ranked up to twelve of its configurations within 2 eV of its lowest, in that basis. Its own lowest few and each of theirs were then run in the triple-zeta basis, where each method gives its lowest. They all start from r²SCAN's orbitals, so they can miss a state that it puts higher or lacks, as where Hartree–Fock would part the two spins further, or slide into another of the same symmetry. No solution's stability was tested, so one may be a saddle point, and too high. For each free atom, up to eight within 2 eV were run in every method. A d-block atom was also run from every high-spin filling of its s and d orbitals, and of their hybrids. Under about 100 eV, Hartree–Fock then made a like search of its own for the pair, and gives the lower of its two results. MP2 and CCSD(T) weren't run on that search's states.", "correlated_methods": "CCSD(T) is unrestricted MP2 in the triple-zeta basis, plus the difference between CCSD(T) and MP2 in the double-zeta one, without its highest empty orbitals. For the pair it's the lowest over the configurations that are lowest in r²SCAN, ωB97M-V or MP2. A run with an amplitude over 0.6 has broken down, and isn't counted, for the pair or for an atom. CCSD(T) also needs the same Hartree–Fock determinant in both bases. So under 100 eV it isn't given where a jump in the difference between their MP2 correlation energies suggests otherwise, as at about 0.2% of points. MP2 and CCSD(T) correlate the outer 35 of the 115 electrons, and are given only at distances where a gap still lies between those and the rest. In MP2 tests of four heavy pairs that freeze shallow shells, that raised the repulsion by up to 4% at 20 to 110 eV, and by up to 16% at a few eV.", "formulas": "ZBL, Kr–C and Molière aren't calculations of this pair. They're the general screened Coulomb formulas that simulators of sputtering and implantation use, with the last two on Firsov's screening length, as in SDTrimSP's manual (Mutzke et al., report IPP 2019-02).", "numerical_checks": "A sample of 89 pairs was searched again, about twice as widely. Atoms with open d shells are the hardest to search, and there is one such atom in 39 of those pairs, and two in 14. Of the sample's 1845 distances, the second search was over 0.05 eV lower at 5 (at worst by 0.08 eV, for Mg–La at 2.2 Å, or 4% of its energy of 2.11 eV), and the first at 4 (at worst by 0.12 eV, for Br–Zr at 2 Å, or 7.1% of its energy of -1.67 eV). At 24 test geometries of 12 pairs, a much finer grid, exact integrals on the same density, and dropping fewer nearly dependent functions each moved r²SCAN's repulsion by at most 0.004 eV, and at most 0.7%.", "lab_check": "This sort of pair hasn't been checked against measurements, which we have only for pairs of noble gases. Pairs of noble gases missed our check against 26 curves of 14 pairs, which were fitted to the scattering of fast beams between 1954 and 1974, and mostly come from one review (Leonas, Sov. Phys. Usp. 15, 266 (1973)). At the middles of those curves, from 0.4 to 78 eV, r²SCAN's closest approach is off by a mean 5.4% (the mark was 5%, the signed mean is +3.7% and the worst 13%), CCSD(T)'s by 5.4% and the ZBL formula's by 9.7%. In its changes between pairs, of a mean 0.61 Å, r²SCAN is off by 21% (the mark was a third), with the right sign in 219 of the 222 over 0.1 Å.", "doubts": ["All the methods lack spin–orbit coupling, which is strong in Pb. In rough tests of six pairs with W, Pt, Pb or Bi (smeared r²SCAN without spin, in the double-zeta basis), it raised the repulsion by 8 to 48% at 2 to 5 eV, and moved it by up to 5% near 35 eV, and by at most 0.6% over 200 eV. So the last few eV are probably too low, and the free atom's spin needn't be the real one's.", "Some of these results are doubtful; see the notes after them."], "free_atoms_in_r²SCAN": {"As": {"spin": 3, "highest_filled_level_eV": -6.31}, "Pb": {"spin": 2, "highest_filled_level_eV": -4.2}}, "energies_eV": [{"distance_Å": 0.35, "r²SCAN": 9313.8, "LDA": 9290.4, "PBE0": 9307.8, "ωB97M-V": 9312.6, "Hartree–Fock": 9325.4, "ZBL": 10118.2, "Kr–C": 9083.4, "Molière": 10366.9}, {"distance_Å": 0.4, "r²SCAN": 6435.3, "LDA": 6416.2, "PBE0": 6430.9, "ωB97M-V": 6434.9, "Hartree–Fock": 6445.3, "ZBL": 6963.5, "Kr–C": 6191.1, "Molière": 7391.6}, {"distance_Å": 0.45, "r²SCAN": 4549.2, "LDA": 4533.0, "PBE0": 4545.9, "ωB97M-V": 4549.6, "Hartree–Fock": 4559.5, "ZBL": 4928.2, "Kr–C": 4334.4, "Molière": 5381.2}, {"distance_Å": 0.5, "r²SCAN": 3244.3, "LDA": 3230.7, "PBE0": 3241.4, "ωB97M-V": 3244.4, "Hartree–Fock": 3251.2, "ZBL": 3567.6, "Kr–C": 3102.6, "Molière": 3978.1}, {"distance_Å": 0.6, "r²SCAN": 1730.8, "LDA": 1721.3, "PBE0": 1729.0, "ωB97M-V": 1730.8, "Hartree–Fock": 1735.0, "MP2": 1729.3, "ZBL": 1970.6, "Kr–C": 1675.7, "Molière": 2246.1}, {"distance_Å": 0.7, "r²SCAN": 999.0, "LDA": 991.4, "PBE0": 998.0, "ωB97M-V": 999.3, "Hartree–Fock": 1004.3, "MP2": 998.1, "CCSD(T)": 998.8, "ZBL": 1147.4, "Kr–C": 954.5, "Molière": 1307.4}, {"distance_Å": 0.8, "r²SCAN": 604.2, "LDA": 598.0, "PBE0": 603.7, "ωB97M-V": 604.7, "Hartree–Fock": 610.1, "MP2": 603.1, "CCSD(T)": 604.5, "ZBL": 694.9, "Kr–C": 564.8, "Molière": 777.4}, {"distance_Å": 0.9, "r²SCAN": 370.8, "LDA": 365.7, "PBE0": 370.5, "ωB97M-V": 371.3, "Hartree–Fock": 376.1, "MP2": 369.8, "CCSD(T)": 371.0, "ZBL": 434.2, "Kr–C": 343.5, "Molière": 469.7}, {"distance_Å": 1.0, "r²SCAN": 229.6, "LDA": 225.6, "PBE0": 229.5, "ωB97M-V": 230.1, "Hartree–Fock": 234.1, "MP2": 228.7, "CCSD(T)": 229.7, "ZBL": 278.5, "Kr–C": 213.2, "Molière": 287.3}, {"distance_Å": 1.1, "r²SCAN": 144.2, "LDA": 140.8, "PBE0": 144.2, "ωB97M-V": 144.6, "Hartree–Fock": 148.0, "MP2": 143.3, "CCSD(T)": 144.2, "ZBL": 182.7, "Kr–C": 134.3, "Molière": 177.6}, {"distance_Å": 1.2, "r²SCAN": 91.74, "LDA": 88.92, "PBE0": 91.8, "ωB97M-V": 92.09, "Hartree–Fock": 95.28, "MP2": 90.99, "CCSD(T)": 91.79, "ZBL": 122.4, "Kr–C": 85.63, "Molière": 110.6}, {"distance_Å": 1.3, "r²SCAN": 58.85, "LDA": 56.38, "PBE0": 58.94, "ωB97M-V": 59.16, "Hartree–Fock": 62.23, "MP2": 58.2, "CCSD(T)": 58.93, "ZBL": 83.52, "Kr–C": 55.08, "Molière": 69.43}, {"distance_Å": 1.4, "r²SCAN": 37.71, "LDA": 35.5, "PBE0": 37.82, "ωB97M-V": 37.98, "Hartree–Fock": 40.98, "MP2": 37.17, "CCSD(T)": 37.84, "ZBL": 57.97, "Kr–C": 35.68, "Molière": 43.82}, {"distance_Å": 1.5, "r²SCAN": 23.83, "LDA": 21.84, "PBE0": 23.95, "ωB97M-V": 24.08, "Hartree–Fock": 27.02, "MP2": 23.39, "CCSD(T)": 24.0, "ZBL": 40.86, "Kr–C": 23.26, "Molière": 27.8}, {"distance_Å": 1.6, "r²SCAN": 14.6, "LDA": 12.79, "PBE0": 14.73, "ωB97M-V": 14.84, "Hartree–Fock": 17.7, "MP2": 14.26, "CCSD(T)": 14.8, "ZBL": 29.2, "Kr–C": 15.23, "Molière": 17.72}, {"distance_Å": 1.8, "r²SCAN": 4.315, "LDA": 2.77, "PBE0": 4.433, "ωB97M-V": 4.536, "Hartree–Fock": 7.23, "MP2": 4.117, "CCSD(T)": 4.526, "ZBL": 15.46, "Kr–C": 6.615, "Molière": 7.278}, {"distance_Å": 2.0, "r²SCAN": -0.134, "LDA": -1.491, "PBE0": -0.018, "ωB97M-V": 0.107, "Hartree–Fock": 2.646, "MP2": -0.219, "CCSD(T)": 0.063, "ZBL": 8.506, "Kr–C": 2.91, "Molière": 3.027}, {"distance_Å": 2.2, "r²SCAN": -1.805, "LDA": -3.043, "PBE0": -1.687, "ωB97M-V": -1.523, "Hartree–Fock": 0.686, "MP2": -1.793, "CCSD(T)": -1.634, "ZBL": 4.822, "Kr–C": 1.294, "Molière": 1.272}], "closest_approach": {"about": "The turning point of a head-on collision with that energy in the centre-of-mass frame, by interpolating each method's energies.", "values": [{"energy_eV": 1, "distance_Å": {"r²SCAN": 1.928, "LDA": 1.863, "PBE0": 1.934, "ωB97M-V": 1.94, "Hartree–Fock": 2.149, "MP2": 1.921, "CCSD(T)": 1.939, "ZBL": 2.793, "Kr–C": 2.264, "Molière": 2.256}, "formulas'_errors_in_%_of_r²SCAN's_distance": {"ZBL": 44.9, "Kr–C": 17.4, "Molière": 17.0}, "of_the_methods_but_Hartree–Fock": {"spread_in_%_of_r²SCAN's_distance": 4.0, "against_ZBL": "all stop the atoms closer together"}}, {"energy_eV": 3, "distance_Å": {"r²SCAN": 1.843, "LDA": 1.793, "PBE0": 1.847, "ωB97M-V": 1.851, "Hartree–Fock": 1.978, "MP2": 1.837, "CCSD(T)": 1.851, "ZBL": 2.374, "Kr–C": 1.993, "Molière": 2.002}, "formulas'_errors_in_%_of_r²SCAN's_distance": {"ZBL": 28.8, "Kr–C": 8.1, "Molière": 8.6}, "of_the_methods_but_Hartree–Fock": {"spread_in_%_of_r²SCAN's_distance": 3.2, "against_ZBL": "all stop the atoms closer together"}}, {"energy_eV": 10, "distance_Å": {"r²SCAN": 1.67, "LDA": 1.641, "PBE0": 1.672, "ωB97M-V": 1.674, "Hartree–Fock": 1.73, "MP2": 1.665, "CCSD(T)": 1.674, "ZBL": 1.945, "Kr–C": 1.7, "Molière": 1.728}, "formulas'_errors_in_%_of_r²SCAN's_distance": {"ZBL": 16.5, "Kr–C": 1.8, "Molière": 3.5}, "of_the_methods_but_Hartree–Fock": {"spread_in_%_of_r²SCAN's_distance": 2.0, "against_ZBL": "all stop the atoms closer together"}}, {"energy_eV": 30, "distance_Å": {"r²SCAN": 1.45, "LDA": 1.435, "PBE0": 1.451, "ωB97M-V": 1.452, "Hartree–Fock": 1.475, "MP2": 1.447, "CCSD(T)": 1.452, "ZBL": 1.592, "Kr–C": 1.44, "Molière": 1.483}, "formulas'_errors_in_%_of_r²SCAN's_distance": {"ZBL": 9.7, "Kr–C": -0.7, "Molière": 2.3}, "of_the_methods_but_Hartree–Fock": {"spread_in_%_of_r²SCAN's_distance": 1.2, "against_ZBL": "all stop the atoms closer together"}}, {"energy_eV": 100, "distance_Å": {"r²SCAN": 1.181, "LDA": 1.174, "PBE0": 1.181, "ωB97M-V": 1.182, "Hartree–Fock": 1.189, "MP2": 1.179, "CCSD(T)": 1.181, "ZBL": 1.252, "Kr–C": 1.165, "Molière": 1.222}, "formulas'_errors_in_%_of_r²SCAN's_distance": {"ZBL": 6.1, "Kr–C": -1.3, "Molière": 3.5}, "of_the_methods_but_Hartree–Fock": {"spread_in_%_of_r²SCAN's_distance": 0.6, "against_ZBL": "all stop the atoms closer together"}}, {"energy_eV": 300, "distance_Å": {"r²SCAN": 0.944, "LDA": 0.941, "PBE0": 0.944, "ωB97M-V": 0.944, "Hartree–Fock": 0.947, "MP2": 0.943, "CCSD(T)": 0.944, "ZBL": 0.983, "Kr–C": 0.928, "Molière": 0.991}, "formulas'_errors_in_%_of_r²SCAN's_distance": {"ZBL": 4.1, "Kr–C": -1.7, "Molière": 5.0}, "of_the_methods_but_Hartree–Fock": {"spread_in_%_of_r²SCAN's_distance": 0.4, "against_ZBL": "all stop the atoms closer together"}}, {"energy_eV": 1000, "distance_Å": {"r²SCAN": 0.7, "LDA": 0.698, "PBE0": 0.7, "ωB97M-V": 0.7, "Hartree–Fock": 0.701, "MP2": 0.7, "ZBL": 0.727, "Kr–C": 0.691, "Molière": 0.751}, "formulas'_errors_in_%_of_r²SCAN's_distance": {"ZBL": 3.8, "Kr–C": -1.2, "Molière": 7.3}, "of_the_methods_but_Hartree–Fock": {"spread_in_%_of_r²SCAN's_distance": 0.2, "against_ZBL": "all stop the atoms closer together"}}, {"energy_eV": 3000, "distance_Å": {"r²SCAN": 0.512, "LDA": 0.511, "PBE0": 0.512, "ωB97M-V": 0.512, "Hartree–Fock": 0.512, "ZBL": 0.528, "Kr–C": 0.505, "Molière": 0.549}, "formulas'_errors_in_%_of_r²SCAN's_distance": {"ZBL": 3.2, "Kr–C": -1.3, "Molière": 7.2}, "of_the_methods_but_Hartree–Fock": {"spread_in_%_of_r²SCAN's_distance": 0.1, "against_ZBL": "all stop the atoms closer together"}}]}, "momentum_transfer_cross_section": {"about": "The classical scattering integral of 1 − cos θ over the impact area, at that energy in the centre-of-mass frame, by our own quadrature. A calculated curve counts only where it's positive, so the pair's attraction is left out. The nuclear stopping is the energy that the moving atom loses to one at rest, integrated over the impact area, and so is that area times half its loss in a head-on collision. It's for the elements' mean masses, and leaves out electronic stopping.", "values": [{"energy_eV": 100, "area_Å²": {"r²SCAN": 5.02, "LDA": 4.96, "PBE0": 5.02, "ωB97M-V": 5.03, "MP2": 5.0, "CCSD(T)": 5.02, "ZBL": 5.68, "Kr–C": 4.85, "Molière": 5.26}, "formulas'_errors_in_%_of_r²SCAN's_area": {"ZBL": 13.1, "Kr–C": -3.4, "Molière": 4.8}, "nuclear_stopping": {"As on Pb": {"energy_in_the_laboratory_eV": 136, "eV_Å²": {"r²SCAN": 267.0, "ZBL": 302.0}}, "Pb on As": {"energy_in_the_laboratory_eV": 377, "eV_Å²": {"r²SCAN": 737.0, "ZBL": 834.0}}}}, {"energy_eV": 300, "area_Å²": {"r²SCAN": 3.27, "LDA": 3.25, "PBE0": 3.27, "ωB97M-V": 3.27, "MP2": 3.26, "CCSD(T)": 3.27, "ZBL": 3.56, "Kr–C": 3.16, "Molière": 3.55}, "formulas'_errors_in_%_of_r²SCAN's_area": {"ZBL": 9.0, "Kr–C": -3.5, "Molière": 8.5}, "nuclear_stopping": {"As on Pb": {"energy_in_the_laboratory_eV": 408, "eV_Å²": {"r²SCAN": 521.0, "ZBL": 568.0}}, "Pb on As": {"energy_in_the_laboratory_eV": 1130, "eV_Å²": {"r²SCAN": 1440.0, "ZBL": 1570.0}}}}, {"energy_eV": 1000, "area_Å²": {"r²SCAN": 1.88, "LDA": 1.87, "PBE0": 1.88, "ωB97M-V": 1.88, "MP2": 1.88, "ZBL": 2.01, "Kr–C": 1.82, "Molière": 2.12}, "formulas'_errors_in_%_of_r²SCAN's_area": {"ZBL": 7.1, "Kr–C": -3.3, "Molière": 13.0}, "nuclear_stopping": {"As on Pb": {"energy_in_the_laboratory_eV": 1362, "eV_Å²": {"r²SCAN": 997.0, "ZBL": 1070.0}}, "Pb on As": {"energy_in_the_laboratory_eV": 3766, "eV_Å²": {"r²SCAN": 2760.0, "ZBL": 2950.0}}}}, {"energy_eV": 3000, "area_Å²": {"r²SCAN": 1.03, "LDA": 1.02, "PBE0": 1.03, "ωB97M-V": 1.03, "ZBL": 1.1, "Kr–C": 1.01, "Molière": 1.19}, "formulas'_errors_in_%_of_r²SCAN's_area": {"ZBL": 7.2, "Kr–C": -2.2, "Molière": 16.1}, "nuclear_stopping": {"As on Pb": {"energy_in_the_laboratory_eV": 4085, "eV_Å²": {"r²SCAN": 1640.0, "ZBL": 1760.0}}, "Pb on As": {"energy_in_the_laboratory_eV": 11297, "eV_Å²": {"r²SCAN": 4530.0, "ZBL": 4860.0}}}}]}, "electronic_states": {"about": "In r²SCAN. The screening is the energy as a share of the bare nuclei's repulsion. The spin is the excess of electrons with one spin over those with the other, or 2S. Where S² is well over S(S + 1), the determinant mixes several spin states, and its spin needn't be the true ground state's. Other methods' spins are given where their lowest configuration's differs. A dipole is positive if the second atom's end is. The next configuration's energy is over the lowest's, and is given only where one that was run lies within 1 eV. It has to differ in its numbers of σ, π, δ or φ electrons, or of doubly filled orbitals.", "values": [{"distance_Å": 0.35, "screening": 0.0837, "electrons": "40 σ, 47 π, 20 δ, 8 φ", "spin": 1, "S²": 0.76, "highest_filled_level_eV": -3.7, "dipole_D": -2.72, "next_configuration_eV": 0.32, "starts_tried": 19}, {"distance_Å": 0.4, "screening": 0.0661, "electrons": "41 σ, 48 π, 20 δ, 6 φ", "spin": 1, "S²": 1.76, "highest_filled_level_eV": -3.9, "dipole_D": -3.51, "spin_in_other_methods": {"LDA": 3, "PBE0": 3, "ωB97M-V": 3, "Hartree–Fock": 3}, "next_configuration_eV": 0.14, "starts_tried": 25}, {"distance_Å": 0.45, "screening": 0.0525, "electrons": "41 σ, 48 π, 21 δ, 5 φ", "spin": 3, "S²": 3.76, "highest_filled_level_eV": -3.39, "dipole_D": -0.43, "next_configuration_eV": 0.63, "starts_tried": 22}, {"distance_Å": 0.5, "screening": 0.0416, "electrons": "41 σ, 48 π, 22 δ, 4 φ", "spin": 3, "S²": 3.76, "highest_filled_level_eV": -2.65, "dipole_D": 2.5, "spin_in_other_methods": {"LDA": 1, "ωB97M-V": 1}, "next_configuration_eV": 0.13, "starts_tried": 25}, {"distance_Å": 0.6, "screening": 0.0267, "electrons": "42 σ, 48 π, 21 δ, 4 φ", "spin": 3, "S²": 3.76, "highest_filled_level_eV": -2.56, "dipole_D": 0.87, "spin_in_other_methods": {"LDA": 1, "PBE0": 1, "ωB97M-V": 1, "MP2": 1}, "next_configuration_eV": 0.0, "starts_tried": 18}, {"distance_Å": 0.7, "screening": 0.0179, "electrons": "43 σ, 48 π, 20 δ, 4 φ", "spin": 1, "S²": 0.77, "highest_filled_level_eV": -2.86, "dipole_D": 0.79, "next_configuration_eV": 0.91, "starts_tried": 15}, {"distance_Å": 0.8, "screening": 0.0124, "electrons": "43 σ, 48 π, 20 δ, 4 φ", "spin": 1, "S²": 0.76, "highest_filled_level_eV": -2.24, "dipole_D": -0.99, "starts_tried": 10}, {"distance_Å": 0.9, "screening": 0.00856, "electrons": "43 σ, 48 π, 20 δ, 4 φ", "spin": 1, "S²": 0.75, "highest_filled_level_eV": -2.34, "dipole_D": -0.62, "starts_tried": 9}, {"distance_Å": 1.0, "screening": 0.00589, "electrons": "43 σ, 48 π, 20 δ, 4 φ", "spin": 1, "S²": 0.75, "highest_filled_level_eV": -2.65, "dipole_D": -0.42, "starts_tried": 6}, {"distance_Å": 1.1, "screening": 0.00407, "electrons": "43 σ, 48 π, 20 δ, 4 φ", "spin": 1, "S²": 0.75, "highest_filled_level_eV": -3.08, "dipole_D": -0.19, "starts_tried": 6}, {"distance_Å": 1.2, "screening": 0.00283, "electrons": "43 σ, 48 π, 20 δ, 4 φ", "spin": 1, "S²": 0.75, "highest_filled_level_eV": -3.53, "dipole_D": 0.03, "starts_tried": 8}, {"distance_Å": 1.3, "screening": 0.00196, "electrons": "43 σ, 48 π, 20 δ, 4 φ", "spin": 1, "S²": 0.75, "highest_filled_level_eV": -3.97, "dipole_D": 0.23, "starts_tried": 8}, {"distance_Å": 1.4, "screening": 0.00135, "electrons": "43 σ, 48 π, 20 δ, 4 φ", "spin": 1, "S²": 0.76, "highest_filled_level_eV": -4.38, "dipole_D": 0.41, "starts_tried": 8}, {"distance_Å": 1.5, "screening": 0.000917, "electrons": "43 σ, 48 π, 20 δ, 4 φ", "spin": 1, "S²": 0.76, "highest_filled_level_eV": -4.76, "dipole_D": 0.61, "starts_tried": 10}, {"distance_Å": 1.6, "screening": 0.0006, "electrons": "43 σ, 48 π, 20 δ, 4 φ", "spin": 1, "S²": 0.76, "highest_filled_level_eV": -5.12, "dipole_D": 0.81, "starts_tried": 10}, {"distance_Å": 1.8, "screening": 0.000199, "electrons": "43 σ, 48 π, 20 δ, 4 φ", "spin": 1, "S²": 0.76, "highest_filled_level_eV": -5.73, "dipole_D": 1.24, "starts_tried": 8}, {"distance_Å": 2.0, "screening": -6.9e-06, "electrons": "43 σ, 48 π, 20 δ, 4 φ", "spin": 1, "S²": 0.76, "highest_filled_level_eV": -5.99, "dipole_D": 1.69, "next_configuration_eV": 0.88, "starts_tried": 11}, {"distance_Å": 2.2, "screening": -0.000102, "electrons": "43 σ, 48 π, 20 δ, 4 φ", "spin": 1, "S²": 0.76, "highest_filled_level_eV": -5.63, "dipole_D": 2.16, "next_configuration_eV": 0.22, "starts_tried": 24}]}, "convergence_with_the_basis": [{"distance_Å": 0.5, "r²SCAN_eV": {"double_zeta": 3277.5, "triple_zeta": 3244.3, "quadruple_zeta": 3240.2}, "triple_over_quadruple_in_%": 0.1}, {"distance_Å": 0.9, "r²SCAN_eV": {"double_zeta": 374.5, "triple_zeta": 370.8, "quadruple_zeta": 369.3}, "triple_over_quadruple_in_%": 0.4}, {"distance_Å": 1.5, "r²SCAN_eV": {"double_zeta": 24.12, "triple_zeta": 23.83, "quadruple_zeta": 23.71}, "triple_over_quadruple_in_%": 0.5}, {"distance_Å": 1.8, "r²SCAN_eV": {"double_zeta": 4.407, "triple_zeta": 4.315, "quadruple_zeta": 4.266}, "triple_over_quadruple_in_%": 1.1}], "against_VASP": {"about": "How close VASP's PAW files can come. These are other runs than those above: r²SCAN without spin and with Fermi smearing of 0.3 eV, for the pair and its atoms, so that both codes treat spin and occupations alike. The values are free energies. VASP had its PBE-made files, a cubic box of 11 Å and the stated cutoff. Its error is against PySCF with all electrons, and includes those of its frozen cores, its overlapping spheres, its cutoff and its box, and that of PySCF's basis. The box's reached 3.5% in tests with Cs, at 3 eV. VASP's error is given as a percentage only where the all-electron repulsion is over 3 eV. A null is a run that didn't converge or finish, as VASP's may not where its spheres overlap far.", "values": [{"distance_Å": 1.1, "all_electrons_eV": 143.1, "VASP_eV": {"As and Pb at 400 eV": 86.58, "As_d and Pb_d at 400 eV": 118.4, "As_sv_GW and Pb_sv_GW at 900 eV": 144.3}, "error_in_%": {"As and Pb at 400 eV": -39.5, "As_d and Pb_d at 400 eV": -17.3, "As_sv_GW and Pb_sv_GW at 900 eV": 0.8}}, {"distance_Å": 1.2, "all_electrons_eV": 90.69, "VASP_eV": {"As and Pb at 400 eV": 65.06, "As_d and Pb_d at 400 eV": 77.58, "As_sv_GW and Pb_sv_GW at 900 eV": 89.26}, "error_in_%": {"As and Pb at 400 eV": -28.3, "As_d and Pb_d at 400 eV": -14.5, "As_sv_GW and Pb_sv_GW at 900 eV": -1.6}}, {"distance_Å": 1.3, "all_electrons_eV": 57.81, "VASP_eV": {"As and Pb at 400 eV": 47.58, "As_d and Pb_d at 400 eV": 51.58, "As_sv_GW and Pb_sv_GW at 900 eV": 56.86}, "error_in_%": {"As and Pb at 400 eV": -17.7, "As_d and Pb_d at 400 eV": -10.8, "As_sv_GW and Pb_sv_GW at 900 eV": -1.6}}, {"distance_Å": 1.4, "all_electrons_eV": 36.67, "VASP_eV": {"As and Pb at 400 eV": 33.54, "As_d and Pb_d at 400 eV": 34.14, "As_sv_GW and Pb_sv_GW at 900 eV": 36.46}, "error_in_%": {"As and Pb at 400 eV": -8.6, "As_d and Pb_d at 400 eV": -6.9, "As_sv_GW and Pb_sv_GW at 900 eV": -0.6}}, {"distance_Å": 1.5, "all_electrons_eV": 22.81, "VASP_eV": {"As and Pb at 400 eV": 22.5, "As_d and Pb_d at 400 eV": 22.05, "As_sv_GW and Pb_sv_GW at 900 eV": 22.87}, "error_in_%": {"As and Pb at 400 eV": -1.3, "As_d and Pb_d at 400 eV": -3.3, "As_sv_GW and Pb_sv_GW at 900 eV": 0.3}}, {"distance_Å": 1.6, "all_electrons_eV": 13.58, "VASP_eV": {"As and Pb at 400 eV": 14.11, "As_d and Pb_d at 400 eV": 13.57, "As_sv_GW and Pb_sv_GW at 900 eV": 13.67}, "error_in_%": {"As and Pb at 400 eV": 3.9, "As_d and Pb_d at 400 eV": -0.1, "As_sv_GW and Pb_sv_GW at 900 eV": 0.6}}, {"distance_Å": 1.8, "all_electrons_eV": 3.292, "VASP_eV": {"As and Pb at 400 eV": 3.722, "As_d and Pb_d at 400 eV": 3.476, "As_sv_GW and Pb_sv_GW at 900 eV": 3.331}, "error_in_%": {"As and Pb at 400 eV": 13.0, "As_d and Pb_d at 400 eV": 5.6, "As_sv_GW and Pb_sv_GW at 900 eV": 1.2}}, {"distance_Å": 2.0, "all_electrons_eV": -1.24, "VASP_eV": {"As and Pb at 400 eV": -1.04, "As_d and Pb_d at 400 eV": -1.204, "As_sv_GW and Pb_sv_GW at 900 eV": -1.218}}, {"distance_Å": 2.2, "all_electrons_eV": -3.139, "VASP_eV": {"As and Pb at 400 eV": -3.04, "As_d and Pb_d at 400 eV": -3.132, "As_sv_GW and Pb_sv_GW at 900 eV": -3.126}}, {"distance_Å": 2.4, "all_electrons_eV": -3.768, "VASP_eV": {"As and Pb at 400 eV": -3.731, "As_d and Pb_d at 400 eV": -3.765, "As_sv_GW and Pb_sv_GW at 900 eV": -3.762}}]}, "notes_on_the_results": {"doubts": ["CCSD(T) gave no result at 0.6 Å, as it or its Hartree–Fock run didn't converge, or its frozen orbitals had no gap above them in the smaller basis.", "At 0.7 Å a coupled-cluster amplitude is over 0.25, so one determinant describes the pair poorly, and MP2 and CCSD(T) are less sure there."]}, "run_times": ["a free atom's levels in PySCF, in r²SCAN and then Hartree–Fock, to choose its frozen core, 2 runs (1 atoms): 3 to 9 s each on 16 vCPUs (AMD EPYC, Intel Xeon).", "all-electron runs of a free atom in PySCF: a search of its configurations in r²SCAN, and then LDA, PBE0, ωB97M-V, Hartree–Fock, MP2 and CCSD(T), 2 runs (1 atoms): 27 to 93 s each on 16 vCPUs (AMD EPYC, Intel Xeon).", "all-electron runs of the pair at each distance in PySCF: a search of its configurations in r²SCAN, and then LDA, PBE0, ωB97M-V, Hartree–Fock, MP2 and CCSD(T) (2 atoms): 6,092 s on 32 vCPUs (AMD EPYC).", "a search of the pair's configurations, in all-electron Hartree–Fock in PySCF (2 atoms): 1,057 s on 32 vCPUs (AMD EPYC).", "all-electron r²SCAN single points without spin in PySCF, of the pair and its atoms (2 atoms): 221 s on 16 vCPUs (AMD EPYC)."]}